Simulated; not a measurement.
{"material": "amorphous Al₀.₉Sm₀.₁O₁.₅ on GaN", "family": "amorphous insulators on GaN and silicon carbide", "design": {"channel": "GaN", "host": "Al", "guest": "Sm", "share": 0.1, "nitrogen": 0}, "what": "one periodic stack of amorphous Al₀.₉Sm₀.₁O₁.₅ and GaN(0001), with two interfaces", "formula": "Al45Ga120Sm5H18N120O84", "method": "Quenched from the melt with the learned potential PET-MAD, and partly relaxed in r²SCAN (our DFT code) with the channel's inner planes held. The barriers use this stack's line-up, HSE06 edges for the channel, and dielectric-dependent PBE0 edges for the vibrating glass. The channel is two mirrored halves, whose backs are capped with hydrogen and face each other across a gap.", "check_against_measurements": {"summary": "Barriers for holes were compared with 18 photoemission values from three groups, mostly of simple oxides on GaN. A change of insulator within one group's values was 0.63 eV off, against 1.03 eV for predicting no change, but among the metal oxides alone it was hardly better than predicting no change. Barriers for electrons failed the same check (1.6 eV off, no better than no change), and oxynitrides, the interface's own dipole and the other properties are unchecked.", "properties": {"barrier for holes": {"bar": "missed, with an error in a change of 0.63 eV, where 0.5 was allowed and predicting no change gives 1.03", "least_change_taken_as_resolved": "0.65 eV"}}, "failed": {"barrier for electrons": "an error in a change of 1.63 eV, against a bar of 0.50 and 1.60 for predicting no change"}}, "known_limit": "Against 12 measured cases on GaN and SiC, ten of this method's conduction edges were within about 0.8 eV, as often high as low. MgO's was about 3 eV too low, and that of an oxide of Al and Ti 1.5 eV too high. So a change in the barrier for electrons between insulators was no better than predicting none. Where our DFT code holds a lanthanide's 4f shell in the core, it uses pslibrary's PAW files with an added f projector. That projector was set by agreement with VASP, so a repeat in VASP isn't wholly independent.", "caveats": ["The learned potential treated Sm as Y. DFT has Sm with its 4f shell in the core, so the edges leave out any 4f levels.", "By our own rule, a cell is partly crystallised if its cations' strongest Bragg peak is over half a perfect crystal's. Glassy ones have 0.15 to 0.4 of it, and some lie between.", "The hybrid's gaps of these glasses can miss those of real films by about 2 eV either way. Silica's is 9.9 eV against a measured 8.9 (Afanas'ev and Stesmans, 2000), and MgO's barriers on GaN are 2.3 eV for holes and 0.1 for electrons, against a measured 1.2 and 2.8 (Supardan and colleagues, 2019)."], "against_photoemission": "This very pair wasn't compared. In the check's Al₂O₃ on GaN, the insulator's conduction edge over the channel's valence edge is 0.13 eV above the median of 3 series of measurements (whose values span 0.8 eV), and the barrier for holes is within 0.1 eV of the median of 2 series of measurements (whose values span 0.8 eV). This design may miss by another amount.", "quench_ps": 14.1, "partly_crystallised": false, "strongest_bragg_peak_of_the_cations": 0.204, "barriers_ev": {"electrons": 2.825, "holes": 1.115}, "r2scan_gap_at_one_k_point_ev": 1.872, "largest_force_left_ev_angstrom": 0.096, "structure_from_learned_potential": {"lattice_angstrom": [[9.567, 5.524, 0.0], [-9.567, 5.524, 0.0], [0.0, 0.0, 45.414]], "sites_fractional": [["Ga", 0.0073, 0.5067, 0.6153], ["Ga", 0.1695, 0.8362, 0.615], ["Ga", 0.0056, 0.0028, 0.6156], ["Ga", 0.1802, 0.3354, 0.6172], ["Ga", 0.3363, 0.6736, 0.6191], ["Ga", 0.3348, 0.167, 0.6169], ["Ga", 0.5087, 0.5112, 0.6193], ["Ga", 0.6739, 0.8443, 0.6165], ["Ga", 0.5022, 0.0036, 0.6166], ["Ga", 0.6744, 0.3306, 0.6222], ["Ga", 0.8375, 0.6713, 0.6168], ["Ga", 0.8408, 0.1701, 0.6161], ["N", 0.1714, 0.6712, 0.6026], ["N", 0.3355, 0.0015, 0.6019], ["N", 0.1704, 0.1675, 0.6017], ["N", 0.3419, 0.5088, 0.6046], ["N", 0.5031, 0.8364, 0.6039], ["N", 0.5082, 0.3392, 0.6076], ["N", 0.6705, 0.6726, 0.6036], ["N", 0.8411, 0.006, 0.6021], ["N", 0.6724, 0.1692, 0.6035], ["N", 0.8344, 0.5006, 0.6047], ["N", 0.0035, 0.8354, 0.6025], ["N", 0.0112, 0.3391, 0.6042], ["Ga", 0.1679, 0.6674, 0.5599], ["Ga", 0.3336, 0.0002, 0.5598], ["Ga", 0.167, 0.1666, 0.5597], ["Ga", 0.3348, 0.5017, 0.5611], ["Ga", 0.4999, 0.8334, 0.5608], ["Ga", 0.5019, 0.3345, 0.562], ["Ga", 0.6667, 0.6672, 0.5606], ["Ga", 0.8342, 0.0007, 0.5597], ["Ga", 0.6671, 0.1674, 0.5607], ["Ga", 0.8323, 0.4993, 0.5611], ["Ga", 0.0004, 0.8336, 0.5598], ["Ga", 0.0018, 0.3338, 0.5606], ["N", 0.0, 0.5, 0.5465], ["N", 0.1667, 0.8333, 0.5465], ["N", 0.0, 0.0, 0.5465], ["N", 0.1667, 0.3333, 0.5465], ["N", 0.3333, 0.6667, 0.5465], ["N", 0.3333, 0.1667, 0.5465], ["N", 0.5, 0.5, 0.5465], ["N", 0.6667, 0.8333, 0.5465], ["N", 0.5, 0.0, 0.5465], ["N", 0.6667, 0.3333, 0.5465], ["N", 0.8333, 0.6667, 0.5465], ["N", 0.8333, 0.1667, 0.5465], ["Ga", 0.0, 0.5, 0.5034], ["Ga", 0.1667, 0.8333, 0.5034], ["Ga", 0.0, 0.0, 0.5034], ["Ga", 0.1667, 0.3333, 0.5034], ["Ga", 0.3333, 0.6667, 0.5034], ["Ga", 0.3333, 0.1667, 0.5034], ["Ga", 0.5, 0.5, 0.5034], ["Ga", 0.6667, 0.8333, 0.5034], ["Ga", 0.5, 0.0, 0.5034], ["Ga", 0.6667, 0.3333, 0.5034], ["Ga", 0.8333, 0.6667, 0.5034], ["Ga", 0.8333, 0.1667, 0.5034], ["N", 0.1667, 0.6667, 0.4893], ["N", 0.3333, 1.0, 0.4893], ["N", 0.1667, 0.1667, 0.4893], ["N", 0.3333, 0.5, 0.4893], ["N", 0.5, 0.8333, 0.4893], ["N", 0.5, 0.3333, 0.4893], ["N", 0.6667, 0.6667, 0.4893], ["N", 0.8333, 1.0, 0.4893], ["N", 0.6667, 0.1667, 0.4893], ["N", 0.8333, 0.5, 0.4893], ["N", 0.0, 0.8333, 0.4893], ["N", 1.0, 0.3333, 0.4893], ["Ga", 0.1667, 0.6667, 0.4463], ["Ga", 0.3333, 1.0, 0.4463], ["Ga", 0.1667, 0.1667, 0.4463], ["Ga", 0.3333, 0.5, 0.4463], ["Ga", 0.5, 0.8333, 0.4463], ["Ga", 0.5, 0.3333, 0.4463], ["Ga", 0.6667, 0.6667, 0.4463], ["Ga", 0.8333, 1.0, 0.4463], ["Ga", 0.6667, 0.1667, 0.4463], ["Ga", 0.8333, 0.5, 0.4463], ["Ga", 0.0, 0.8333, 0.4463], ["Ga", 1.0, 0.3333, 0.4463], ["N", 0.0, 0.5, 0.4322], ["N", 0.1667, 0.8333, 0.4322], ["N", 0.0, 0.0, 0.4322], ["N", 0.1667, 0.3333, 0.4322], ["N", 0.3333, 0.6667, 0.4322], ["N", 0.3333, 0.1667, 0.4322], ["N", 0.5, 0.5, 0.4322], ["N", 0.6667, 0.8333, 0.4322], ["N", 0.5, 0.0, 0.4322], ["N", 0.6667, 0.3333, 0.4322], ["N", 0.8333, 0.6667, 0.4322], ["N", 0.8333, 0.1667, 0.4322], ["Ga", 0.0, 0.5, 0.3891], ["Ga", 0.1667, 0.8333, 0.3891], ["Ga", 0.0, 0.0, 0.3891], ["Ga", 0.1667, 0.3333, 0.3891], ["Ga", 0.3333, 0.6667, 0.3891], ["Ga", 0.3333, 0.1667, 0.3891], ["Ga", 0.5, 0.5, 0.3891], ["Ga", 0.6667, 0.8333, 0.3891], ["Ga", 0.5, 0.0, 0.3891], ["Ga", 0.6667, 0.3333, 0.3891], ["Ga", 0.8333, 0.6667, 0.3891], ["Ga", 0.8333, 0.1667, 0.3891], ["N", 0.1667, 0.6667, 0.375], ["N", 0.3333, 1.0, 0.375], ["N", 0.1667, 0.1667, 0.375], ["N", 0.3333, 0.5, 0.375], ["N", 0.5, 0.8333, 0.375], ["N", 0.5, 0.3333, 0.375], ["N", 0.6667, 0.6667, 0.375], ["N", 0.8333, 1.0, 0.375], ["N", 0.6667, 0.1667, 0.375], ["N", 0.8333, 0.5, 0.375], ["N", 0.0, 0.8333, 0.375], ["N", 1.0, 0.3333, 0.375], ["H", 0.3333, 1.0, 0.3525], ["H", 0.1667, 0.1667, 0.3525], ["H", 0.3333, 0.5, 0.3525], ["H", 0.5, 0.8333, 0.3525], ["H", 0.6667, 0.6667, 0.3525], ["H", 0.6667, 0.1667, 0.3525], ["H", 0.8333, 0.5, 0.3525], ["H", 0.0, 0.8333, 0.3525], ["H", 1.0, 0.3333, 0.3525], ["Ga", 0.0011, 0.5018, 0.9961], ["Ga", 0.1702, 0.8336, 0.0042], ["Ga", 0.0085, 0.0015, 0.0031], ["Ga", 0.1643, 0.329, 0.9992], ["Ga", 0.3366, 0.6728, 0.9993], ["Ga", 0.3433, 0.1712, 0.0034], ["Ga", 0.5041, 0.5117, 0.9965], ["Ga", 0.675, 0.8444, 0.001], ["Ga", 0.5023, 0.0022, 0.0008], ["Ga", 0.6675, 0.3291, 0.9966], ["Ga", 0.8346, 0.6675, 0.0014], ["Ga", 0.8349, 0.1693, 0.9998], ["N", 0.167, 0.6621, 0.0143], ["N", 0.336, 0.0016, 0.0163], ["N", 0.1742, 0.1709, 0.0157], ["N", 0.334, 0.5013, 0.0112], ["N", 0.5041, 0.8357, 0.0142], ["N", 0.5098, 0.3465, 0.0123], ["N", 0.668, 0.6712, 0.0134], ["N", 0.843, 0.0076, 0.0148], ["N", 0.6681, 0.1677, 0.0146], ["N", 0.8328, 0.4981, 0.0122], ["N", 0.0003, 0.8305, 0.0162], ["N", 0.0024, 0.3368, 0.013], ["Ga", 0.166, 0.6642, 0.0571], ["Ga", 0.334, 0.0002, 0.0584], ["Ga", 0.1678, 0.1678, 0.058], ["Ga", 0.3337, 0.5, 0.056], ["Ga", 0.5003, 0.8337, 0.0572], ["Ga", 0.5033, 0.3369, 0.0564], ["Ga", 0.6664, 0.6667, 0.0569], ["Ga", 0.8345, 0.0015, 0.0576], ["Ga", 0.6669, 0.1672, 0.0571], ["Ga", 0.8335, 0.4988, 0.056], ["Ga", 0.9997, 0.8326, 0.0584], ["Ga", 0.0004, 0.3343, 0.0563], ["N", 0.0, 0.5, 0.0713], ["N", 0.1667, 0.8333, 0.0713], ["N", 0.0, 0.0, 0.0713], ["N", 0.1667, 0.3333, 0.0713], ["N", 0.3333, 0.6667, 0.0713], ["N", 0.3333, 0.1667, 0.0713], ["N", 0.5, 0.5, 0.0713], ["N", 0.6667, 0.8333, 0.0713], ["N", 0.5, 0.0, 0.0713], ["N", 0.6667, 0.3333, 0.0713], ["N", 0.8333, 0.6667, 0.0713], ["N", 0.8333, 0.1667, 0.0713], ["Ga", 0.0, 0.5, 0.1144], ["Ga", 0.1667, 0.8333, 0.1144], ["Ga", 0.0, 0.0, 0.1144], ["Ga", 0.1667, 0.3333, 0.1144], ["Ga", 0.3333, 0.6667, 0.1144], ["Ga", 0.3333, 0.1667, 0.1144], ["Ga", 0.5, 0.5, 0.1144], ["Ga", 0.6667, 0.8333, 0.1144], ["Ga", 0.5, 0.0, 0.1144], ["Ga", 0.6667, 0.3333, 0.1144], ["Ga", 0.8333, 0.6667, 0.1144], ["Ga", 0.8333, 0.1667, 0.1144], ["N", 0.1667, 0.6667, 0.1285], ["N", 0.3333, 1.0, 0.1285], ["N", 0.1667, 0.1667, 0.1285], ["N", 0.3333, 0.5, 0.1285], ["N", 0.5, 0.8333, 0.1285], ["N", 0.5, 0.3333, 0.1285], ["N", 0.6667, 0.6667, 0.1285], ["N", 0.8333, 1.0, 0.1285], ["N", 0.6667, 0.1667, 0.1285], ["N", 0.8333, 0.5, 0.1285], ["N", 0.0, 0.8333, 0.1285], ["N", 1.0, 0.3333, 0.1285], ["Ga", 0.1667, 0.6667, 0.1716], ["Ga", 0.3333, 1.0, 0.1716], ["Ga", 0.1667, 0.1667, 0.1716], ["Ga", 0.3333, 0.5, 0.1716], ["Ga", 0.5, 0.8333, 0.1716], ["Ga", 0.5, 0.3333, 0.1716], ["Ga", 0.6667, 0.6667, 0.1716], ["Ga", 0.8333, 1.0, 0.1716], ["Ga", 0.6667, 0.1667, 0.1716], ["Ga", 0.8333, 0.5, 0.1716], ["Ga", 0.0, 0.8333, 0.1716], ["Ga", 1.0, 0.3333, 0.1716], ["N", 0.0, 0.5, 0.1857], ["N", 0.1667, 0.8333, 0.1857], ["N", 0.0, 0.0, 0.1857], ["N", 0.1667, 0.3333, 0.1857], ["N", 0.3333, 0.6667, 0.1857], ["N", 0.3333, 0.1667, 0.1857], ["N", 0.5, 0.5, 0.1857], ["N", 0.6667, 0.8333, 0.1857], ["N", 0.5, 0.0, 0.1857], ["N", 0.6667, 0.3333, 0.1857], ["N", 0.8333, 0.6667, 0.1857], ["N", 0.8333, 0.1667, 0.1857], ["Ga", 0.0, 0.5, 0.2288], ["Ga", 0.1667, 0.8333, 0.2288], ["Ga", 0.0, 0.0, 0.2288], ["Ga", 0.1667, 0.3333, 0.2288], ["Ga", 0.3333, 0.6667, 0.2288], ["Ga", 0.3333, 0.1667, 0.2288], ["Ga", 0.5, 0.5, 0.2288], ["Ga", 0.6667, 0.8333, 0.2288], ["Ga", 0.5, 0.0, 0.2288], ["Ga", 0.6667, 0.3333, 0.2288], ["Ga", 0.8333, 0.6667, 0.2288], ["Ga", 0.8333, 0.1667, 0.2288], ["N", 0.1667, 0.6667, 0.2429], ["N", 0.3333, 1.0, 0.2429], ["N", 0.1667, 0.1667, 0.2429], ["N", 0.3333, 0.5, 0.2429], ["N", 0.5, 0.8333, 0.2429], ["N", 0.5, 0.3333, 0.2429], ["N", 0.6667, 0.6667, 0.2429], ["N", 0.8333, 1.0, 0.2429], ["N", 0.6667, 0.1667, 0.2429], ["N", 0.8333, 0.5, 0.2429], ["N", 0.0, 0.8333, 0.2429], ["N", 1.0, 0.3333, 0.2429], ["H", 0.3333, 1.0, 0.2653], ["H", 0.1667, 0.1667, 0.2653], ["H", 0.3333, 0.5, 0.2653], ["H", 0.5, 0.8333, 0.2653], ["H", 0.6667, 0.6667, 0.2653], ["H", 0.6667, 0.1667, 0.2653], ["H", 0.8333, 0.5, 0.2653], ["H", 0.0, 0.8333, 0.2653], ["H", 1.0, 0.3333, 0.2653], ["Al", 0.3514, 0.252, 0.8855], ["O", 0.8465, 0.8515, 0.6988], ["O", 0.414, 0.4279, 0.8754], ["O", 0.0642, 0.9904, 0.9648], ["Al", 0.9731, 0.5662, 0.7967], ["Al", 0.2685, 0.8877, 0.889], ["Al", 0.5436, 0.5373, 0.8476], ["O", 0.8412, 0.7086, 0.6563], ["O", 0.6444, 0.4467, 0.8583], ["Al", 0.2176, 0.0273, 0.7389], ["O", 0.3957, 0.9978, 0.8148], ["O", 0.9269, 0.2276, 0.8302], ["O", 0.476, 0.0081, 0.6558], ["O", 0.6559, 0.411, 0.7238], ["O", 0.1584, 0.1225, 0.7568], ["Sm", 0.2661, 0.5856, 0.8103], ["O", 0.8409, 0.9162, 0.8084], ["Al", 0.3941, 0.6108, 0.933], ["Al", 0.88, 0.0389, 0.6784], ["Al", 0.5409, 0.5545, 0.7752], ["O", 0.7208, 0.6835, 0.8474], ["O", 0.0439, 0.4565, 0.7918], ["O", 0.1195, 0.9612, 0.812], ["O", 0.6467, 0.9933, 0.9122], ["O", 0.5034, 0.2607, 0.9067], ["O", 0.2255, 0.7367, 0.9104], ["O", 0.6474, 0.2099, 0.8588], ["O", 0.2189, 0.2046, 0.9129], ["O", 0.5338, 0.5651, 0.6638], ["Al", 0.933, 0.919, 0.901], ["O", 0.9007, 0.6799, 0.8071], ["O", 0.4259, 0.3865, 0.7585], ["O", 0.7076, 0.8744, 0.6564], ["O", 0.9347, 0.3698, 0.7086], ["Al", 0.0955, 0.269, 0.9217], ["O", 0.7695, 0.0323, 0.707], ["O", 0.6867, 0.2013, 0.7392], ["O", 0.9132, 0.5463, 0.7559], ["O", 0.2427, 0.4719, 0.9143], ["O", 0.7612, 0.7928, 0.9094], ["Al", 0.9838, 0.7181, 0.7405], ["O", 0.5901, 0.5091, 0.8082], ["O", 0.4125, 0.6075, 0.7776], ["O", 0.5257, 0.5848, 0.9539], ["O", 0.2977, 0.1104, 0.6554], ["Al", 0.8795, 0.3427, 0.6712], ["O", 0.9365, 0.83, 0.758], ["O", 0.4655, 0.9929, 0.9616], ["O", 0.9655, 0.3094, 0.9146], ["O", 0.957, 0.9403, 0.8628], ["Al", 0.7941, 0.3851, 0.7344], ["O", 0.1509, 0.2734, 0.9601], ["O", 0.2657, 0.4716, 0.6987], ["O", 0.1532, 0.706, 0.8068], ["Al", 0.3362, 0.5363, 0.8765], ["O", 0.6444, 0.7025, 0.753], ["O", 0.4591, 0.6975, 0.8983], ["O", 0.337, 0.9949, 0.9203], ["O", 0.0069, 0.5081, 0.657], ["O", 0.8448, 0.7037, 0.9603], ["Al", 0.4787, 0.3051, 0.731], ["O", 0.1535, 0.8232, 0.6581], ["Sm", 0.6147, 0.0792, 0.6966], ["Al", 0.3755, 0.4244, 0.6798], ["O", 0.1819, 0.3257, 0.803], ["Al", 0.3145, 0.8446, 0.9433], ["Al", 0.1017, 0.6615, 0.6792], ["Al", 0.7043, 0.7208, 0.9434], ["O", 0.6551, 0.2808, 0.9564], ["Al", 0.9915, 0.846, 0.6805], ["O", 0.4304, 0.9215, 0.8706], ["O", 0.8663, 0.1817, 0.6572], ["O", 0.7119, 0.3065, 0.6616], ["Al", 0.0242, 0.2982, 0.7825], ["Al", 0.4781, 0.1472, 0.9394], ["O", 0.8997, 0.1309, 0.7732], ["Al", 0.7864, 0.2669, 0.832], ["Al", 0.7534, 0.5525, 0.8282], ["O", 0.6448, 0.9267, 0.7723], ["O", 0.1654, 0.8482, 0.7475], ["O", 0.045, 0.8591, 0.9121], ["Sm", 0.8187, 0.9332, 0.7442], ["O", 0.6887, 0.1359, 0.8065], ["O", 0.1564, 0.9953, 0.7002], ["O", 0.4292, 0.6099, 0.8419], ["Al", 0.188, 0.1536, 0.6788], ["Al", 0.2448, 0.2946, 0.7675], ["O", 0.4888, 0.7575, 0.7149], ["O", 0.3449, 0.7011, 0.9583], ["Al", 0.1998, 0.1462, 0.9491], ["Al", 0.216, 0.8734, 0.82], ["Al", 0.14, 0.024, 0.8503], ["O", 0.1654, 0.462, 0.8575], ["O", 0.3935, 0.8295, 0.7614], ["Al", 0.7068, 0.7304, 0.6738], ["O", 0.8103, 0.4079, 0.906], ["Al", 0.6577, 0.3421, 0.885], ["Al", 0.0907, 0.3433, 0.7134], ["O", 0.7141, 0.8704, 0.9611], ["O", 0.817, 0.1644, 0.9594], ["Al", 0.343, 0.654, 0.6943], ["O", 0.0529, 0.1838, 0.6959], ["O", 0.3803, 0.949, 0.7059], ["O", 0.9886, 0.7024, 0.7014], ["O", 0.3605, 0.1802, 0.9626], ["Al", 0.5126, 0.761, 0.7552], ["O", 0.0116, 0.0062, 0.657], ["O", 0.303, 0.678, 0.6584], ["O", 0.3648, 0.2868, 0.7005], ["Al", 0.5627, 0.8809, 0.8831], ["Al", 0.4723, 0.0735, 0.8496], ["Al", 0.7731, 0.0354, 0.8009], ["O", 0.2014, 0.6659, 0.7102], ["Al", 0.7791, 0.0195, 0.9354], ["Al", 0.8283, 0.3179, 0.9392], ["O", 0.2513, 0.3164, 0.6532], ["Al", 0.9527, 0.8528, 0.7964], ["O", 0.3432, 0.1204, 0.861], ["O", 0.167, 0.1948, 0.8569], ["Sm", 0.5283, 0.0556, 0.7731], ["Al", 0.104, 0.2921, 0.8407], ["Al", 0.292, 0.8167, 0.7321], ["O", 0.1571, 0.8044, 0.9638], ["Sm", 0.0516, 0.524, 0.905], ["Al", 0.3151, 0.9775, 0.6728], ["O", 0.1349, 0.351, 0.75], ["O", 0.9693, 0.4766, 0.9561], ["O", 0.6751, 0.9205, 0.8524], ["O", 0.949, 0.0687, 0.92], ["O", 0.4029, 0.1315, 0.745], ["O", 0.835, 0.4421, 0.8222], ["Al", 0.0225, 0.8255, 0.9489], ["O", 0.1657, 0.867, 0.8578], ["Al", 0.7889, 0.8604, 0.8461]]}, "structure_after_r2scan": {"lattice_angstrom": [[9.567, 5.524, 0.0], [-9.567, 5.524, 0.0], [0.0, 0.0, 45.414]], "sites_fractional": [["Ga", 0.0032, 0.5031, 0.6157], ["Ga", 0.164, 0.8305, 0.6155], ["Ga", 0.0002, 0.9991, 0.6161], ["Ga", 0.1736, 0.331, 0.6171], ["Ga", 0.3351, 0.6682, 0.6184], ["Ga", 0.3277, 0.1602, 0.6177], ["Ga", 0.5031, 0.5057, 0.6195], ["Ga", 0.6678, 0.8409, 0.6159], ["Ga", 0.497, 0.0003, 0.6177], ["Ga", 0.6697, 0.3268, 0.6219], ["Ga", 0.8325, 0.6684, 0.6167], ["Ga", 0.8359, 0.1659, 0.6159], ["N", 0.1682, 0.6669, 0.6029], ["N", 0.33, 0.9967, 0.6021], ["N", 0.1654, 0.1633, 0.6019], ["N", 0.3375, 0.5018, 0.604], ["N", 0.4989, 0.8349, 0.6034], ["N", 0.5023, 0.3335, 0.6078], ["N", 0.665, 0.6683, 0.6036], ["N", 0.8367, 0.0022, 0.602], ["N", 0.6676, 0.1651, 0.6036], ["N", 0.8308, 0.4983, 0.6047], ["N", 0.9994, 0.8323, 0.6027], ["N", 0.0062, 0.3361, 0.604], ["Ga", 0.1675, 0.667, 0.5602], ["Ga", 0.3331, 0.9997, 0.5601], ["Ga", 0.1665, 0.1661, 0.56], ["Ga", 0.3343, 0.5006, 0.561], ["Ga", 0.4994, 0.8338, 0.5608], ["Ga", 0.5009, 0.3336, 0.5622], ["Ga", 0.6658, 0.6665, 0.5606], ["Ga", 0.834, 0.0004, 0.5598], ["Ga", 0.6662, 0.1665, 0.5609], ["Ga", 0.8319, 0.4991, 0.5612], ["Ga", 0.0001, 0.8336, 0.5601], ["Ga", 0.0014, 0.3336, 0.5606], ["N", 0.0, 0.5, 0.5465], ["N", 0.1667, 0.8333, 0.5465], ["N", 0.0, 0.0, 0.5465], ["N", 0.1667, 0.3333, 0.5465], ["N", 0.3333, 0.6667, 0.5465], ["N", 0.3333, 0.1667, 0.5465], ["N", 0.5, 0.5, 0.5465], ["N", 0.6667, 0.8333, 0.5465], ["N", 0.5, 0.0, 0.5465], ["N", 0.6667, 0.3333, 0.5465], ["N", 0.8333, 0.6667, 0.5465], ["N", 0.8333, 0.1667, 0.5465], ["Ga", 0.0, 0.5, 0.5034], ["Ga", 0.1667, 0.8333, 0.5034], ["Ga", 0.0, 0.0, 0.5034], ["Ga", 0.1667, 0.3333, 0.5034], ["Ga", 0.3333, 0.6667, 0.5034], ["Ga", 0.3333, 0.1667, 0.5034], ["Ga", 0.5, 0.5, 0.5034], ["Ga", 0.6667, 0.8333, 0.5034], ["Ga", 0.5, 0.0, 0.5034], ["Ga", 0.6667, 0.3333, 0.5034], ["Ga", 0.8333, 0.6667, 0.5034], ["Ga", 0.8333, 0.1667, 0.5034], ["N", 0.1667, 0.6667, 0.4893], ["N", 0.3333, 1.0, 0.4893], ["N", 0.1667, 0.1667, 0.4893], ["N", 0.3333, 0.5, 0.4893], ["N", 0.5, 0.8333, 0.4893], ["N", 0.5, 0.3333, 0.4893], ["N", 0.6667, 0.6667, 0.4893], ["N", 0.8333, 1.0, 0.4893], ["N", 0.6667, 0.1667, 0.4893], ["N", 0.8333, 0.5, 0.4893], ["N", 0.0, 0.8333, 0.4893], ["N", 1.0, 0.3333, 0.4893], ["Ga", 0.1667, 0.6667, 0.4463], ["Ga", 0.3333, 1.0, 0.4463], ["Ga", 0.1667, 0.1667, 0.4463], ["Ga", 0.3333, 0.5, 0.4463], ["Ga", 0.5, 0.8333, 0.4463], ["Ga", 0.5, 0.3333, 0.4463], ["Ga", 0.6667, 0.6667, 0.4463], ["Ga", 0.8333, 1.0, 0.4463], ["Ga", 0.6667, 0.1667, 0.4463], ["Ga", 0.8333, 0.5, 0.4463], ["Ga", 0.0, 0.8333, 0.4463], ["Ga", 1.0, 0.3333, 0.4463], ["N", 0.0, 0.5, 0.4322], ["N", 0.1667, 0.8333, 0.4322], ["N", 0.0, 0.0, 0.4322], ["N", 0.1667, 0.3333, 0.4322], ["N", 0.3333, 0.6667, 0.4322], ["N", 0.3333, 0.1667, 0.4322], ["N", 0.5, 0.5, 0.4322], ["N", 0.6667, 0.8333, 0.4322], ["N", 0.5, 0.0, 0.4322], ["N", 0.6667, 0.3333, 0.4322], ["N", 0.8333, 0.6667, 0.4322], ["N", 0.8333, 0.1667, 0.4322], ["Ga", 0.0, 0.5, 0.3891], ["Ga", 0.1667, 0.8333, 0.3891], ["Ga", 0.0, 0.0, 0.3891], ["Ga", 0.1667, 0.3333, 0.3891], ["Ga", 0.3333, 0.6667, 0.3891], ["Ga", 0.3333, 0.1667, 0.3891], ["Ga", 0.5, 0.5, 0.3891], ["Ga", 0.6667, 0.8333, 0.3891], ["Ga", 0.5, 0.0, 0.3891], ["Ga", 0.6667, 0.3333, 0.3891], ["Ga", 0.8333, 0.6667, 0.3891], ["Ga", 0.8333, 0.1667, 0.3891], ["N", 0.1667, 0.6667, 0.375], ["N", 0.3333, 1.0, 0.375], ["N", 0.1667, 0.1667, 0.375], ["N", 0.3333, 0.5, 0.375], ["N", 0.5, 0.8333, 0.375], ["N", 0.5, 0.3333, 0.375], ["N", 0.6667, 0.6667, 0.375], ["N", 0.8333, 1.0, 0.375], ["N", 0.6667, 0.1667, 0.375], ["N", 0.8333, 0.5, 0.375], ["N", 0.0, 0.8333, 0.375], ["N", 1.0, 0.3333, 0.375], ["H", 0.3333, 1.0, 0.3525], ["H", 0.1667, 0.1667, 0.3525], ["H", 0.3333, 0.5, 0.3525], ["H", 0.5, 0.8333, 0.3525], ["H", 0.6667, 0.6667, 0.3525], ["H", 0.6667, 0.1667, 0.3525], ["H", 0.8333, 0.5, 0.3525], ["H", 0.0, 0.8333, 0.3525], ["H", 1.0, 0.3333, 0.3525], ["Ga", 0.9961, 0.4995, 0.9965], ["Ga", 0.1666, 0.8315, 0.0044], ["Ga", 0.0043, 0.9991, 0.0036], ["Ga", 0.1599, 0.3269, 1.0], ["Ga", 0.333, 0.671, 0.9996], ["Ga", 0.3391, 0.169, 0.0038], ["Ga", 0.5001, 0.5094, 0.9967], ["Ga", 0.671, 0.8425, 0.001], ["Ga", 0.4992, 0.0006, 0.0009], ["Ga", 0.6637, 0.3277, 0.9968], ["Ga", 0.8305, 0.6652, 0.0014], ["Ga", 0.8308, 0.1678, 0.9996], ["N", 0.1638, 0.6604, 0.0145], ["N", 0.3327, 0.9998, 0.0165], ["N", 0.1705, 0.1685, 0.016], ["N", 0.3305, 0.4995, 0.0116], ["N", 0.501, 0.8342, 0.0145], ["N", 0.5059, 0.3444, 0.0126], ["N", 0.6645, 0.6697, 0.0135], ["N", 0.8393, 0.0059, 0.0147], ["N", 0.6647, 0.1663, 0.0148], ["N", 0.8284, 0.4968, 0.0128], ["N", 0.9967, 0.8282, 0.0164], ["N", 0.9981, 0.3345, 0.0133], ["Ga", 0.1656, 0.6639, 0.0571], ["Ga", 0.3337, 0.0, 0.0584], ["Ga", 0.1674, 0.1674, 0.0581], ["Ga", 0.3333, 0.4998, 0.056], ["Ga", 0.4999, 0.8337, 0.0572], ["Ga", 0.503, 0.3367, 0.0563], ["Ga", 0.666, 0.6666, 0.0568], ["Ga", 0.834, 0.0016, 0.0575], ["Ga", 0.6665, 0.167, 0.057], ["Ga", 0.8327, 0.4987, 0.0561], ["Ga", 0.9992, 0.8322, 0.0585], ["Ga", 0.9995, 0.3339, 0.0563], ["N", 0.0, 0.5, 0.0713], ["N", 0.1667, 0.8333, 0.0713], ["N", 0.0, 0.0, 0.0713], ["N", 0.1667, 0.3333, 0.0713], ["N", 0.3333, 0.6667, 0.0713], ["N", 0.3333, 0.1667, 0.0713], ["N", 0.5, 0.5, 0.0713], ["N", 0.6667, 0.8333, 0.0713], ["N", 0.5, 0.0, 0.0713], ["N", 0.6667, 0.3333, 0.0713], ["N", 0.8333, 0.6667, 0.0713], ["N", 0.8333, 0.1667, 0.0713], ["Ga", 0.0, 0.5, 0.1144], ["Ga", 0.1667, 0.8333, 0.1144], ["Ga", 0.0, 0.0, 0.1144], ["Ga", 0.1667, 0.3333, 0.1144], ["Ga", 0.3333, 0.6667, 0.1144], ["Ga", 0.3333, 0.1667, 0.1144], ["Ga", 0.5, 0.5, 0.1144], ["Ga", 0.6667, 0.8333, 0.1144], ["Ga", 0.5, 0.0, 0.1144], ["Ga", 0.6667, 0.3333, 0.1144], ["Ga", 0.8333, 0.6667, 0.1144], ["Ga", 0.8333, 0.1667, 0.1144], ["N", 0.1667, 0.6667, 0.1285], ["N", 0.3333, 1.0, 0.1285], ["N", 0.1667, 0.1667, 0.1285], ["N", 0.3333, 0.5, 0.1285], ["N", 0.5, 0.8333, 0.1285], ["N", 0.5, 0.3333, 0.1285], ["N", 0.6667, 0.6667, 0.1285], ["N", 0.8333, 1.0, 0.1285], ["N", 0.6667, 0.1667, 0.1285], ["N", 0.8333, 0.5, 0.1285], ["N", 0.0, 0.8333, 0.1285], ["N", 1.0, 0.3333, 0.1285], ["Ga", 0.1667, 0.6667, 0.1716], ["Ga", 0.3333, 1.0, 0.1716], ["Ga", 0.1667, 0.1667, 0.1716], ["Ga", 0.3333, 0.5, 0.1716], ["Ga", 0.5, 0.8333, 0.1716], ["Ga", 0.5, 0.3333, 0.1716], ["Ga", 0.6667, 0.6667, 0.1716], ["Ga", 0.8333, 1.0, 0.1716], ["Ga", 0.6667, 0.1667, 0.1716], ["Ga", 0.8333, 0.5, 0.1716], ["Ga", 0.0, 0.8333, 0.1716], ["Ga", 1.0, 0.3333, 0.1716], ["N", 0.0, 0.5, 0.1857], ["N", 0.1667, 0.8333, 0.1857], ["N", 0.0, 0.0, 0.1857], ["N", 0.1667, 0.3333, 0.1857], ["N", 0.3333, 0.6667, 0.1857], ["N", 0.3333, 0.1667, 0.1857], ["N", 0.5, 0.5, 0.1857], ["N", 0.6667, 0.8333, 0.1857], ["N", 0.5, 0.0, 0.1857], ["N", 0.6667, 0.3333, 0.1857], ["N", 0.8333, 0.6667, 0.1857], ["N", 0.8333, 0.1667, 0.1857], ["Ga", 0.0, 0.5, 0.2288], ["Ga", 0.1667, 0.8333, 0.2288], ["Ga", 0.0, 0.0, 0.2288], ["Ga", 0.1667, 0.3333, 0.2288], ["Ga", 0.3333, 0.6667, 0.2288], ["Ga", 0.3333, 0.1667, 0.2288], ["Ga", 0.5, 0.5, 0.2288], ["Ga", 0.6667, 0.8333, 0.2288], ["Ga", 0.5, 0.0, 0.2288], ["Ga", 0.6667, 0.3333, 0.2288], ["Ga", 0.8333, 0.6667, 0.2288], ["Ga", 0.8333, 0.1667, 0.2288], ["N", 0.1667, 0.6667, 0.2429], ["N", 0.3333, 1.0, 0.2429], ["N", 0.1667, 0.1667, 0.2429], ["N", 0.3333, 0.5, 0.2429], ["N", 0.5, 0.8333, 0.2429], ["N", 0.5, 0.3333, 0.2429], ["N", 0.6667, 0.6667, 0.2429], ["N", 0.8333, 1.0, 0.2429], ["N", 0.6667, 0.1667, 0.2429], ["N", 0.8333, 0.5, 0.2429], ["N", 0.0, 0.8333, 0.2429], ["N", 1.0, 0.3333, 0.2429], ["H", 0.3333, 1.0, 0.2653], ["H", 0.1667, 0.1667, 0.2653], ["H", 0.3333, 0.5, 0.2653], ["H", 0.5, 0.8333, 0.2653], ["H", 0.6667, 0.6667, 0.2653], ["H", 0.6667, 0.1667, 0.2653], ["H", 0.8333, 0.5, 0.2653], ["H", 0.0, 0.8333, 0.2653], ["H", 1.0, 0.3333, 0.2653], ["Al", 0.3324, 0.2376, 0.8862], ["O", 0.8233, 0.847, 0.6984], ["O", 0.3951, 0.4134, 0.8761], ["O", 0.0561, 0.986, 0.9653], ["Al", 0.9478, 0.5452, 0.7974], ["Al", 0.2571, 0.8851, 0.8895], ["Al", 0.5209, 0.5158, 0.8476], ["O", 0.8306, 0.7048, 0.6562], ["O", 0.6092, 0.4125, 0.8565], ["Al", 0.2093, 0.0105, 0.7378], ["O", 0.3691, 0.985, 0.8169], ["O", 0.9173, 0.227, 0.8349], ["O", 0.4628, 0.0081, 0.6564], ["O", 0.6372, 0.3684, 0.7201], ["O", 0.1573, 0.1052, 0.7585], ["Sm", 0.2455, 0.5752, 0.8108], ["O", 0.8093, 0.8768, 0.8105], ["Al", 0.3851, 0.6063, 0.9336], ["Al", 0.8512, 0.0273, 0.679], ["Al", 0.52, 0.5363, 0.7747], ["O", 0.701, 0.655, 0.8507], ["O", 0.0174, 0.4357, 0.7913], ["O", 0.093, 0.9404, 0.8137], ["O", 0.6367, 0.9848, 0.9111], ["O", 0.4873, 0.2548, 0.9081], ["O", 0.2147, 0.7328, 0.9111], ["O", 0.6298, 0.1928, 0.8621], ["O", 0.2049, 0.1993, 0.914], ["O", 0.5234, 0.5525, 0.6642], ["Al", 0.9217, 0.9179, 0.9023], ["O", 0.8718, 0.6549, 0.8071], ["O", 0.408, 0.3675, 0.7583], ["O", 0.6932, 0.8663, 0.6558], ["O", 0.9168, 0.3563, 0.7091], ["Al", 0.086, 0.2682, 0.923], ["O", 0.7368, 0.0282, 0.7065], ["O", 0.6949, 0.2022, 0.7488], ["O", 0.8951, 0.537, 0.7562], ["O", 0.2345, 0.4664, 0.9155], ["O", 0.7503, 0.7865, 0.9091], ["Al", 0.9713, 0.7104, 0.7416], ["O", 0.5696, 0.4948, 0.808], ["O", 0.3863, 0.5783, 0.7777], ["O", 0.5184, 0.5816, 0.9544], ["O", 0.2759, 0.096, 0.6554], ["Al", 0.8697, 0.3334, 0.6712], ["O", 0.9183, 0.8171, 0.7587], ["O", 0.4588, 0.9898, 0.9621], ["O", 0.9566, 0.3088, 0.9156], ["O", 0.9383, 0.9284, 0.864], ["Al", 0.7863, 0.3745, 0.737], ["O", 0.1399, 0.268, 0.9612], ["O", 0.2448, 0.4544, 0.7009], ["O", 0.1211, 0.6872, 0.8084], ["Al", 0.3268, 0.5285, 0.8778], ["O", 0.6151, 0.684, 0.7516], ["O", 0.4499, 0.6903, 0.8988], ["O", 0.3292, 0.9896, 0.921], ["O", 0.9948, 0.5015, 0.6574], ["O", 0.838, 0.7027, 0.9605], ["Al", 0.4605, 0.2917, 0.73], ["O", 0.1394, 0.8074, 0.6581], ["Sm", 0.592, 0.107, 0.7009], ["Al", 0.3577, 0.4156, 0.6799], ["O", 0.1614, 0.3079, 0.8048], ["Al", 0.3069, 0.8402, 0.9436], ["Al", 0.0624, 0.6499, 0.6808], ["Al", 0.6957, 0.7177, 0.9434], ["O", 0.6455, 0.2788, 0.9568], ["Al", 0.9709, 0.844, 0.6817], ["O", 0.4155, 0.9064, 0.8707], ["O", 0.8633, 0.1787, 0.6566], ["O", 0.7043, 0.3019, 0.6611], ["Al", 0.9957, 0.2723, 0.7861], ["Al", 0.4677, 0.1431, 0.9401], ["O", 0.8717, 0.0998, 0.7812], ["Al", 0.7678, 0.2468, 0.8352], ["Al", 0.7278, 0.5274, 0.8285], ["O", 0.6137, 0.8982, 0.7762], ["O", 0.1535, 0.8316, 0.7463], ["O", 0.0388, 0.8639, 0.9127], ["Sm", 0.7955, 0.9261, 0.7458], ["O", 0.6611, 0.1033, 0.8131], ["O", 0.1367, 0.9835, 0.7003], ["O", 0.4156, 0.598, 0.8428], ["Al", 0.1664, 0.1418, 0.6788], ["Al", 0.2243, 0.2753, 0.769], ["O", 0.4313, 0.741, 0.7201], ["O", 0.3407, 0.6999, 0.9589], ["Al", 0.1897, 0.1417, 0.9498], ["Al", 0.1911, 0.8554, 0.8214], ["Al", 0.1189, 0.0054, 0.8518], ["O", 0.1533, 0.4524, 0.8596], ["O", 0.3581, 0.8017, 0.7668], ["Al", 0.6917, 0.7213, 0.6726], ["O", 0.7944, 0.4016, 0.9057], ["Al", 0.638, 0.3292, 0.8858], ["Al", 0.0697, 0.3248, 0.7152], ["O", 0.7049, 0.8672, 0.961], ["O", 0.8043, 0.1612, 0.9595], ["Al", 0.312, 0.6337, 0.6942], ["O", 0.0294, 0.1662, 0.6975], ["O", 0.3568, 0.9303, 0.7057], ["O", 0.9587, 0.6954, 0.7024], ["O", 0.3508, 0.1764, 0.9632], ["Al", 0.481, 0.7386, 0.758], ["O", 0.9946, 0.9991, 0.6574], ["O", 0.3208, 0.66, 0.6574], ["O", 0.3488, 0.2767, 0.6998], ["Al", 0.5498, 0.8702, 0.8827], ["Al", 0.4575, 0.0604, 0.8508], ["Al", 0.733, 0.9906, 0.8076], ["O", 0.1707, 0.6488, 0.7082], ["Al", 0.7662, 0.0171, 0.9356], ["Al", 0.8204, 0.3194, 0.9394], ["O", 0.2308, 0.3069, 0.654], ["Al", 0.9285, 0.8293, 0.7972], ["O", 0.3221, 0.0954, 0.8647], ["O", 0.1553, 0.1802, 0.8582], ["Sm", 0.5087, 0.039, 0.7765], ["Al", 0.0917, 0.2799, 0.843], ["Al", 0.2848, 0.7933, 0.7322], ["O", 0.1505, 0.8014, 0.9643], ["Sm", 0.0394, 0.52, 0.8992], ["Al", 0.2965, 0.9628, 0.6727], ["O", 0.1014, 0.316, 0.752], ["O", 0.9552, 0.4732, 0.9575], ["O", 0.6602, 0.9028, 0.8505], ["O", 0.9359, 0.0662, 0.9209], ["O", 0.3987, 0.1179, 0.7412], ["O", 0.8117, 0.4197, 0.8234], ["Al", 0.0165, 0.8224, 0.949], ["O", 0.1431, 0.8461, 0.8592], ["Al", 0.7692, 0.831, 0.8487]]}, "definitions": "The barrier for holes is the channel's valence edge less the insulator's, and that for electrons is the insulator's conduction edge less the channel's. By our own rule, the glass's valence edge passes over one filled level for every 20 anions, which in oxides usually puts it 0.2 to 0.7 eV under the highest, and with nitrogen can put it further. Its conduction edge passes over up to as many empty levels that are spread over fewer than ten atoms.", "run_times": ["r²SCAN and HSE06 on the channel's crystal in our DFT code (4 atoms): 11 s on 16 vCPUs (Intel Xeon).", "melt, quench and vibrations of the glass with PET-MAD, 6 runs (120 atoms): 2,503 to 2,687 s each on 4 vCPUs (AMD EPYC).", "r²SCAN relaxation of the glass in our DFT code, 6 runs (120 atoms): 153 to 387 s each on 16 vCPUs (AMD EPYC, Intel Xeon).", "levels of the glass in our DFT code, once with HSE06 and twice with dielectric-dependent PBE0, 6 runs (120 atoms): 153 to 725 s each on 16 vCPUs (AMD EPYC, Intel Xeon).", "melt and quench of the insulator on the channel with PET-MAD, 10 runs (302 atoms): 1,101 to 1,780 s each on 16 vCPUs (AMD EPYC, Intel Xeon).", "r²SCAN relaxation of the stack in our DFT code, 10 runs (392 atoms): 353 to 1,156 s each on 16 vCPUs (AMD EPYC, Intel Xeon)."]}